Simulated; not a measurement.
{"formula": "HfNi4Ir", "space_group": "F-43m", "property": "Bader charges", "method": {"name": "r²SCAN, with Bader's analysis of the density", "program": "our DFT code", "known_error": "In our tests on over 100 crystals, our DFT code's and VASP's mean charges of an element differed by 0.01 e in the median, and by about 0.3 e at most, in perchlorates, where our DFT code's match a calculation with all the electrons."}, "notes": ["A Bader charge is not an oxidation state: in a salt it's usually smaller, and in an alloy it also counts how the atoms share the space.", "Our own script averages the atoms' charges, and gives any maximum of the density on a bond between two like atoms of a non-metal or metalloid to those atoms.", "Electrons between the atoms, as in an electride, count as an atom's unless the density has a maximum there.", "The values leave out spin–orbit coupling."], "caution": "The crystal's structure or ground state is in some doubt; see the notes after the results.", "values": {"mean_charges_e": {"Hf": 1.82, "Ni": -0.22, "Ir": -0.96}, "mean_basin_volumes_Å3": {"Hf": 11.8, "Ni": 11.0, "Ir": 18.9}}, "structure": {"cell": {"a": 6.681}, "sites": [["Hf", "4a", 0, 0, 0], ["Ni", "16e", 0.6235, 0.6235, 0.6235], ["Ir", "4c", 0.25, 0.25, 0.25]], "relaxed_in": "r²SCAN", "starting_structure": "a calculated one from the Alexandria database"}, "ground_state": {"method": "r²SCAN", "program": "our DFT code", "energy_above_hull_meV_per_atom": 1, "magnetic_order": "ferromagnetic"}, "notes_on_the_results": {"notes": ["The remaining notes are on the crystal's structure and ground state.", "DFT often gives a metal weak moments that the real one lacks, so this one's may not be real."]}, "run_times": {"this_property": ["Our DFT code, r²SCAN single point with Bader charges (6 atoms, 12×12×12 k-mesh, spin-polarised): 72 s on 4 vCPUs (AMD EPYC)."]}}